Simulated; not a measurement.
{"formula": "BiRuO4", "space_group": "P2_1/c", "property": "electric field gradients and quadrupole couplings", "method": {"name": "r²SCAN", "program": "dft", "known_error": "In our tests on 74 crystals, none a known magnet or with a U, 83 quadrupole couplings lay typically 10% from the measured ones, but small ones can be far off, and in four salts with nearly degenerate d orbitals Fe's Mössbauer splittings were mostly 1.6 to 3 times too large."}, "notes": ["The gradients are for atoms at rest. Vzz is the tensor's principal value of largest size. A coupling is the size of eQVzz/h, for the isotope's tabulated quadrupole moment Q (Stone, IAEA, INDC(NDS)-0833, 2021, and for Bi arXiv:2503.19488). A site's number counts its element's sites in the structure's order. The gradients are calculated with harder PAW data than usual, which can change the gradients at elements other than Bi by about a tenth.", "Spin–orbit coupling is left out, which can move the gradients at and beside Bi. In our tests it moved some heavy elements' by next to nothing, and Bi's in Bi₂Se₃ by over half.", "The gradients are those of the magnetic state, whose order, uneven filling of the orbitals or slight distortion can give a site a gradient or an asymmetry that the structure's symmetry forbids. Where it makes a site's atoms differ, the largest is given. An NQR line leaves out the hyperfine field of that order, which would split it.", "The remaining notes are on the crystal's structure and ground state.", "The ground state's band edges weren't searched for again with spin–orbit coupling, so its gap with that may be too wide. The ground state's two gaps alone don't show whether spin–orbit coupling has inverted the bands.", "The magnetic orders were compared without spin–orbit coupling, which is strong on Ru, and can change which is lowest.", "r²SCAN can choose the wrong magnetic order, or give one to a crystal that really has none."], "caution": "Some of these results are doubtful; see the notes after them.", "values": {"sites": {"Bi": {"Vzz_1e21_V_per_m2": -17.3, "asymmetry": 0.57, "Vzz_axis": "at 48° to its shortest bond (to O)", "isotope": "209Bi", "quadrupole_coupling_size_MHz": 176, "highest_NQR_line_MHz": 28.6}, "Ru": {"Vzz_1e21_V_per_m2": 3.99, "asymmetry": 0.81, "isotope": "101Ru", "quadrupole_coupling_size_MHz": 44.3, "highest_NQR_line_MHz": 12.1}, "O1": {"Vzz_1e21_V_per_m2": -5.0, "asymmetry": 0.59, "isotope": "17O", "quadrupole_coupling_size_MHz": 3.09, "highest_NQR_line_MHz": 0.876}, "O2": {"Vzz_1e21_V_per_m2": 5.66, "asymmetry": 0.7, "isotope": "17O", "quadrupole_coupling_size_MHz": 3.5, "highest_NQR_line_MHz": 0.973}, "O3": {"Vzz_1e21_V_per_m2": 8.28, "asymmetry": 0.58, "isotope": "17O", "quadrupole_coupling_size_MHz": 5.12, "highest_NQR_line_MHz": 1.45}, "O4": {"Vzz_1e21_V_per_m2": 6.69, "asymmetry": 0.26, "isotope": "17O", "quadrupole_coupling_size_MHz": 4.14, "highest_NQR_line_MHz": 1.23}}}, "structure": {"cell": {"a": 7.479, "b": 5.467, "c": 7.552, "beta": 101.43}, "sites": [["Bi", "4e", 0.164, 0.2181, 0.3904], ["Ru", "4e", 0.3353, 0.7344, 0.2031], ["O", "4e", 0.1096, 0.5299, 0.1792], ["O", "4e", 0.1791, 0.0026, 0.134], ["O", "4e", 0.3297, 0.6564, 0.9502], ["O", "4e", 0.4429, 0.0881, 0.7875]], "relaxed_in": "r²SCAN", "starting_structure": "a calculated one from the Alexandria database"}, "ground_state": {"method": "r²SCAN", "program": "dft", "energy_above_hull_meV_per_atom": 0, "magnetic_order": "antiferromagnetic"}, "notes_on_the_results": {"notes": ["By Löwdin's projections, Bi's p orbital along the axis of Vzz holds 0.54 electrons, and the two across it 0.51 each on average. These counts move charge from anions to cations, so they compare only between sites with like neighbours, and to about 0.03 electron. In our tests an imbalance of under 0.2 electron followed the gradient poorly.", "Where the asymmetry is near 1, Vzz's sign and axis say little.", "The remaining notes are on the crystal's structure and ground state.", "Without a U, the gap in r²SCAN of a compound with moments on an open d shell can be several times too narrow."]}, "run_times": {"this_property": ["r²SCAN single point with electric field gradients (48 atoms, 72 k-points, spin-polarised, 800 eV cutoff): 93 s on 16 vCPUs (AMD EPYC).", "r²SCAN single point (48 atoms, 72 k-points, spin-polarised): 59 s on 16 vCPUs (AMD EPYC).", "Together these used 41 vCPU-minutes."]}}